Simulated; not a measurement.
{"formula": "C9H7NO4Zn", "space_group": "C2/c", "property": "doping limits", "method": {"name": "r²SCAN+rVV10 supercells of the charged native defects, at one k-point, corrected for their size, and set against HSE06's band edges", "program": "VASP 6.6.1, with our DFT code for the band edges and the permittivity, and pydefect 0.10.1 for the correction", "known_error": "Where two crystals' limits differed by 0.75 eV or more, the one with the lower value had reached the higher measured carrier density in 26 of 26 p-type pairs, mostly against three oxides, and 36 of 47 n-type ones, and in wide gaps the limits can be too hopeful by 0.7 eV or more."}, "notes": ["A limit is the Fermi level at which the first of these native defects costs nothing, and says nothing of whether a dopant dissolves or is shallow.", "The remaining notes are on the crystal's structure and ground state.", "The gap in r²SCAN+rVV10 is typically 20 to 30% too narrow, by our tests."], "caution": "Some of these results are doubtful; see the notes after them.", "values": {"host_band_gap_eV": 4.69, "p_type_limit_above_valence_band_eV": null, "n_type_limit_below_conduction_band_eV": 0.37, "growth_for_these_limits": "the one that needs the least gas", "are_only_lower_bounds": true}, "structure": {"cell": {"a": 8.498, "b": 13.953, "c": 7.169, "beta": 112.53}, "sites": [["N", "4e", 0, 0.2316, 0.25], ["H", "4e", 0, 0.5061, 0.25], ["H", "8f", 0.1311, 0.2361, 0.8008], ["H", "8f", 0.1512, 0.3185, 0.6243], ["H", "8f", 0.2265, 0.165, 0.118], ["Zn", "4e", 0, 0.0846, 0.25], ["C", "4e", 0, 0.4284, 0.25], ["C", "8f", 0.1385, 0.2787, 0.2503], ["C", "8f", 0.1448, 0.3789, 0.2606], ["C", "8f", 0.1943, 0.0663, 0.7025], ["C", "8f", 0.2208, 0.2805, 0.7653], ["O", "8f", 0.0584, 0.097, 0.5719], ["O", "8f", 0.2093, 0.01, 0.304]], "relaxed_in": "r²SCAN+rVV10", "starting_structure": "a measured one from the Crystallography Open Database"}, "ground_state": {"method": "r²SCAN+rVV10", "program": "our DFT code", "energy_above_hull_meV_per_atom": 161, "magnetic_order": "none"}, "notes_on_the_results": {"notes": ["The limits are from vacancies of N, H, Zn, C and O; the vacancy of a whole C₉NH₇O₄ group; interstitial N, H, Zn, C and O; the antisites N on H, N on Zn, N on C, N on O, H on N, H on Zn, H on C, H on O, Zn on N, Zn on H, Zn on C, Zn on O, C on N, C on H, C on Zn, C on O, O on N, O on H, O on Zn and O on C. Of the sites of H and C, only three each were calculated. Net charges are in brackets, with any spin. The elements' usual charges are no guide here, so each is taken with its electrons paired at growing charges of both signs, up to one that is too great for it, and beyond 4 only as far as its ions' full charges lead. Unpaired electrons are tried where one of those states has a level for them. A listed state needn't be the defect's stable one anywhere in the gap, and at a high charge may include carriers that the host traps beside it. A defect that rebuilds its bonds in a way that wasn't calculated may cost less, which would make a limit too hopeful. No group was calculated as an interstitial. The supercell has 88 atoms, and its images lie 8.5 Å apart. There, at one mean-value k-point, away from Γ, VASP relaxed 558 defect structures with PBEsol, and then, with r²SCAN+rVV10, each defect's best at each charge that it held. A relaxation stops, often at its first step in the second functional, once it is predicted to gain under 4 meV more in the first or 8 meV in the second, and that gain is counted. One that runs out of steps may have up to 50 meV left. The size correction (after Kumagai and Oba) uses a static permittivity of 4.2 to 5.0 by axis.", "Aligned by the mean electrostatic potential, HSE06's valence-band top lies 0.64 eV below r²SCAN+rVV10's, and its conduction-band bottom 0.42 eV above r²SCAN+rVV10's, whose gap is 3.63 eV with the supercell's settings. The chemical potentials are bounded by the crystal's competing phases, calculated in our DFT code with r²SCAN+rVV10 at 0 K, and by H₂, N₂ and O₂ at 1000 K and 1 bar, with free energies from CODATA and the NIST-JANAF tables. Any lower form of its own formula is ignored. These energies put the crystal 161 meV per atom above its competing phases of other formulas, so it is taken as level with them, which narrows the chemical potentials' range or fixes them. No growth is in equilibrium with so unstable a crystal. Its own atoms' chemical potentials are on average 0.16 eV higher than those that are used, and one element's may be many times that, which could shift a limit either way.", "p-type limit: not settled, since the whole cell rearranged around the C₉NH₇O₄ vacancy (2+), which might pin first. The structures that did settle put it at 1.87 eV or more, counted from the valence-band top into the gap. With the Fermi level at that value, interstitial H (+) and N on C (+) cost nothing. This is with chemical potentials, counted from the elements at 0 K, of −0.54 eV for N, −0.33 eV for H, −0.79 eV for Zn, 0.00 eV for C and −2.54 eV for O, in equilibrium with elemental C, solid H₂O from the Materials Project, solid ZnO from the Materials Project and solid (NH₄)₂CO₃·H₂O from OQMD. By these energies the crystal can't form from H₂, N₂ and O₂ at 1000 K and 1 bar (−0.71 eV for H, −1.03 eV for N and −1.10 eV for O), so the growth that needs the least of those gases is taken, whether or not it is the best. For p-type doping it is usually the worst. The limit depends on how stable solid (NH₄)₂CO₃·H₂O really is, for which only a predicted structure was used.", "In that growth, with the Fermi level at the valence-band top, the formation energies, in the order in which the donors would pin it, are −1.87 eV for interstitial H (+), −1.87 eV for N on C (+), −1.65 eV for H on O (+), −1.00 eV for the H vacancy (+), −0.91 eV for H on C (+), −0.68 eV for Zn on H (+), −0.50 eV for the C vacancy (+, spin 1/2), −0.99 eV for interstitial Zn (2+), −0.87 eV for O on C (2+), −0.80 eV for Zn on C (2+), −0.72 eV for Zn on O (2+), −0.65 eV for the O vacancy (2+), −0.59 eV for H on C (2+, spin 1/2), −0.52 eV for Zn on H (2+, spin 1/2), −0.57 eV for H on C (3+), −0.18 eV for O on N (+), −0.07 eV for the O vacancy (+, spin 1/2), −0.07 eV for interstitial C (2+), 0.03 eV for C on O (2+), 0.20 eV for O on C (+, spin 1/2), 0.38 eV for C on N (+), 0.39 eV for O on H (+), 1.26 eV for C on H (3+), 0.90 eV for the C vacancy (2+), 1.03 eV for H on N (2+), 1.18 eV for C on H (2+, spin 1/2), 1.19 eV for Zn on N (2+, spin 1/2), 1.82 eV for Zn on H (3+), 0.66 eV for N on O (+), 0.70 eV for interstitial Zn (+, spin 1/2), 1.10 eV for interstitial C (+, spin 1/2), 3.45 eV for Zn on N (3+), 2.60 eV for N on H (2+), 1.32 eV for Zn on C (+, spin 1/2), 4.02 eV for interstitial N (3+), 2.89 eV for interstitial N (2+, spin 1/2), 1.54 eV for the N vacancy (+), 1.55 eV for Zn on O (+, spin 1/2), 1.76 eV for Zn on N (+), 2.01 eV for N on H (+, spin 1/2), 2.02 eV for H on N (+, spin 1/2), 2.38 eV for C on H (+), 2.40 eV for C on O (+, spin 1/2), 2.86 eV for interstitial N (+), 7.16 eV for N on Zn (2+, spin 1/2), 7.90 eV for O on Zn (2+) and 7.17 eV for N on Zn (+). Where a defect costs more at a greater charge, by these energies it never takes that charge with the Fermi level in the gap. For a lower form of N on H (2+), Zn on C (4+), Zn on O (4+), C on Zn (2+) and a lower form of O on C (2+) there is only a rough estimate from PBEsol, by which each would pin the Fermi level later. Interstitial H (+) has 1 O at 1.01 Å.", "n-type limit: 0.37 eV, counted from the conduction-band bottom into the gap. With the Fermi level there, O on H (−) costs nothing. This is with chemical potentials, counted from the elements at 0 K, of −0.54 eV for N, −0.33 eV for H, −0.78 eV for Zn, 0.00 eV for C and −2.55 eV for O, in equilibrium with elemental C, solid H₂O from the Materials Project, solid ZnO from the Materials Project, solid (NH₄)₂CO₃·H₂O from OQMD and solid NH₃·H₂O. By these energies the crystal can't form from H₂, N₂ and O₂ at 1000 K and 1 bar (−0.71 eV for H, −1.03 eV for N and −1.10 eV for O), so the growth that needs the least of those gases is taken, whether or not it is the best. For p-type doping it is usually the worst. The limit depends on how stable solid (NH₄)₂CO₃·H₂O really is, for which only a predicted structure was used.", "In that growth, with the Fermi level at the conduction-band bottom, the formation energies, in the order in which the acceptors would pin it, are −0.37 eV for O on H (−), −0.28 eV for C on N (−), −0.15 eV for the H vacancy (−), −0.14 eV for H on C (−), 0.10 eV for the Zn vacancy (2−), 0.07 eV for interstitial H (−), 0.08 eV for H on Zn (−), 0.66 eV for the C vacancy (2−), 0.33 eV for N on O (−), 0.70 eV for H on C (2−, spin 1/2), 0.80 eV for H on Zn (2−, spin 1/2), 0.43 eV for N on C (−), 1.05 eV for O on C (2−), 0.63 eV for the N vacancy (−), 1.38 eV for N on H (2−), 2.48 eV for H on C (3−), 1.66 eV for interstitial O (2−), 4.46 eV for O on C (4−), 2.34 eV for Zn on C (2−), 2.43 eV for C on O (2−), 2.52 eV for interstitial C (2−), 2.52 eV for O on Zn (2−), 2.66 eV for H on N (2−), 1.41 eV for the O vacancy (−, spin 1/2), 2.86 eV for the O vacancy (2−), 4.32 eV for C on H (3−), 4.52 eV for O on C (3−, spin 1/2), 5.12 eV for N on Zn (3−), 1.73 eV for H on O (−), 3.75 eV for interstitial Zn (2−), 3.86 eV for N on Zn (2−, spin 1/2), 4.03 eV for C on H (2−, spin 1/2), 2.05 eV for O on C (−, spin 1/2), 4.25 eV for Zn on O (2−), 2.15 eV for Zn on H (−), 2.23 eV for O on N (−), 2.28 eV for interstitial N (−), 2.29 eV for C on H (−), 2.37 eV for H on N (−, spin 1/2), 2.40 eV for the C vacancy (−, spin 1/2), 2.46 eV for N on H (−, spin 1/2), 2.46 eV for interstitial Zn (−, spin 1/2), 2.48 eV for interstitial O (−, spin 1/2), 2.53 eV for interstitial C (−, spin 1/2), 2.53 eV for the Zn vacancy (−, spin 1/2), 7.67 eV for C on Zn (3−, spin 1/2), 10.31 eV for C on Zn (4−), 3.21 eV for Zn on C (−, spin 1/2), 6.76 eV for C on Zn (2−), 3.39 eV for C on O (−, spin 1/2), 4.31 eV for Zn on O (−, spin 1/2), 4.47 eV for O on Zn (−, spin 1/2), 4.72 eV for Zn on N (−), 5.88 eV for C on Zn (−, spin 1/2) and 6.53 eV for N on Zn (−). Where a defect costs more at a greater charge, by these energies it never takes that charge with the Fermi level in the gap. For a lower form of interstitial C (2−) and a lower form of C on Zn (4−) there is only a rough estimate from PBEsol, by which each would pin the Fermi level later. O on H (−) has 1 C at 1.25 Å, where H had 1 C at 1.08 Å, and lies 0.3 Å off the site.", "HSE06 often falls short in a gap this wide. DD-RSH-CAM, a hybrid whose exact exchange follows the crystal's screening in r²SCAN, puts the band edges 6.4 eV apart, by our DFT code and without spin–orbit coupling. In oxides that is often 0.5 eV or more too wide. With its edges in place of HSE06's, the same defects would give an n-type limit of 1.11 eV. In our tests on four oxides and nitrides, published n-type limits lay within about 0.2 eV of DD-RSH-CAM's, and three p-type ones between the two hybrids'.", "The N vacancy (3+), the N vacancy (2+), the H vacancy (3+), the H vacancy (2+), the Zn vacancy (2+), the Zn vacancy (+), the C vacancy (4+), the C vacancy (3+), the O vacancy (4+), the O vacancy (3+), the C₉NH₇O₄ vacancy (4+), interstitial H (3+), interstitial H (2+), interstitial Zn (4+), interstitial Zn (3+), interstitial C (4+), interstitial C (3+), interstitial O (2+), interstitial O (+), N on H (4+), N on H (3+), N on Zn (3+), N on C (3+), N on C (2+), N on O (3+), N on O (2+), H on N (4+), H on N (3+), H on Zn (+), H on C (5+), H on C (4+), H on O (3+), H on O (2+), Zn on N (5+), Zn on N (4+), Zn on C (6+), Zn on C (5+), C on N (3+), C on N (2+), C on Zn (4+), C on O (4+), C on O (3+), O on N (3+), O on N (2+), O on H (3+), O on H (2+), O on Zn (4+), O on Zn (+), O on Zn (3+), O on C (4+) and O on C (3+) are left out, since each doesn't hold that charge here, and takes electrons from the valence band or from distant atoms. The N vacancy (3−), the N vacancy (2−), the H vacancy (3−), the H vacancy (2−), the Zn vacancy (4−), the Zn vacancy (3−), the C vacancy (4−), the C vacancy (3−), the O vacancy (4−), the O vacancy (3−), the C₉NH₇O₄ vacancy (2−), interstitial N (3−), interstitial N (2−), interstitial H (3−), interstitial H (2−), interstitial Zn (4−), interstitial Zn (3−), interstitial C (4−), interstitial C (3−), interstitial O (4−), interstitial O (3−), N on H (4−), N on H (3−), N on Zn (5−), N on Zn (4−), N on C (3−), N on C (2−), N on O (3−), N on O (2−), H on N (4−), H on N (3−), H on Zn (3−), H on O (3−), H on O (2−), Zn on N (3−), Zn on N (2−), Zn on H (3−), Zn on H (2−), Zn on C (4−), Zn on C (3−), Zn on O (4−), Zn on O (3−), C on N (3−), C on N (2−), C on H (5−), C on H (4−), C on Zn (6−), C on O (4−), C on O (3−), O on N (3−), O on N (2−), O on H (3−), O on H (2−), O on Zn (4−) and O on Zn (3−) are left out, since each doesn't hold that charge here, and gives electrons to the conduction band or to distant atoms. Whether a defect holds a charge was tested only in PBEsol or r²SCAN, so a state that is left out might be held with the Fermi level between r²SCAN's band edge and HSE06's. The n-type limit lies beyond r²SCAN's own band edge, so such a state could pin the Fermi level sooner. A hole or an electron in a wide orbital that is made of a band's own states is taken to move with that band's edge from r²SCAN to HSE06. The formation energies above include that change, which is 1.28 eV for the C vacancy (2+), 1.28 eV for Zn on H (3+), 0.83 eV for the O vacancy (2−), 0.83 eV for interstitial Zn (2−), 0.42 eV for H on Zn (2−, spin 1/2), 0.83 eV for H on C (3−), 0.83 eV for H on O (−), 0.83 eV for C on Zn (2−), 1.67 eV for C on Zn (4−) and 0.83 eV for C on Zn (3−, spin 1/2).", "A self-trapped electron in the perfect crystal, which isn't counted here, costs nothing with the Fermi level 0.39 eV below the conduction-band bottom, so by this method it pins the Fermi level there first."]}, "run_times": {"this_property": ["Our DFT code, r²SCAN single point (44 atoms, 24 k-points): 13 s on 4 vCPUs (AMD EPYC).", "Our DFT code, r²SCAN single point (44 atoms, 120 k-points): 17 s on 16 vCPUs (AMD EPYC).", "Our DFT code, r²SCAN single point with band energies, 2 runs (44 atoms, 24 k-points): 9 s (bands at 38 k-points) and 17 s (bands at 81 k-points) on 16 vCPUs (AMD EPYC).", "Our DFT code, HSE06 single point with band energies (44 atoms, 20 k-points, bands at 2 k-points): 2.2 min on 16 vCPUs (AMD EPYC).", "Our DFT code, r²SCAN single point with band energies (44 atoms, 60 k-points, bands at 4 k-points): 12 s on 16 vCPUs (AMD EPYC).", "Our DFT code, r²SCAN DFPT Γ-point phonons, permittivity and Born charges with their ground state (44 atoms, 24 k-points, further k-points of its own for the field's response): 76 s on 16 vCPUs (AMD EPYC).", "pydefect, finite-size charge corrections, 662 runs: 2 to 5 s each on 4 vCPUs (AMD EPYC), summing to 28 min.", "Our DFT code, r²SCAN DFPT permittivity and Born charges with their ground state (44 atoms, 24 k-points, further k-points of its own for the field's response): 26 s on 16 vCPUs (Intel Xeon).", "Our DFT code, RPA@r²SCAN dielectric matrix at one q-point with its ground state (44 atoms, 2 k-points, 1,638 empty bands, 150 eV screening cutoff): 1.8 min on 16 vCPUs (Intel Xeon).", "Our DFT code, DD-RSH-CAM single point (44 atoms, 20 k-points): 2.0 min on 16 vCPUs (Intel Xeon).", "Our DFT code, DD-RSH-CAM's screened stand-in single point with band energies (44 atoms, 20 k-points, bands at 2 k-points): 2.2 min on 16 vCPUs (Intel Xeon).", "Its runs, timed or not, include those on the perfect crystal, and any on an element, but not those behind its hull of competing phases."]}}